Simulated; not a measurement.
{"formula": "YHfPd4Al2", "space_group": "P-6m2", "property": "orbital make-up of the electronic states", "method": {"name": "r²SCAN, with Löwdin's projections of the states", "program": "our DFT code", "known_error": "In our tests on 61 crystals, our DFT code and VASP agreed within 0.05 eV on a centre and 1 point on a share nine times in ten, but another choice of orbitals often changes a share by 10 to 60% of itself, and typically moves a centre by 0.1 eV, or by 0.3 for an early metal's d and 0.7 for a metal's p."}, "notes": ["Our DFT code projects the states on free atoms' orbitals, made orthogonal by Löwdin's method, and our own script averages over energy, so counts and shares are approximate.", "A shell's centre is the mean energy of the middle 80% of its filled states, over all its element's atoms, and its marks are the means around their 10% and 90% points. Its count includes its share of the bonds, so a formally empty shell has one too.", "Energies are from the Fermi level, and states are counted down to −12 eV, or −17 for Y 4d, Hf 5d and Al 3p. A shell may have gaps between its marks, so its centre is a mean and needn't be a level. Weight in a distant band can pull a mark far out, and the centre too.", "Densities of states are of both spins, and are converged to about 5%, except beside narrow peaks and in dips. Those at the Fermi level are averaged over about 0.1 eV, so beside a steep edge they take in its tail.", "The rest of the states lies in shells that aren't named, such as most elements' outer s, or in no orbital, as between the atoms. Most metals' empty p shells aren't projected on, so their neighbours' counts and shares take in part of that weight.", "The d shell of Y is wide enough to take in part of the neighbours' states, so its weight in the filled states and at the Fermi level can be too high.", "These states are calculated without spin–orbit coupling, which would split Hf 5d."], "values": {"filled_shells": {"Y 4d": {"electrons_per_atom": 1.9, "centre_eV": -2.43, "lower_mark_eV": -5.6, "upper_mark_eV": -0.3}, "Hf 5d": {"electrons_per_atom": 2.7, "centre_eV": -2.73, "lower_mark_eV": -5.7, "upper_mark_eV": -0.3}, "Pd 4d": {"electrons_per_atom": 9.3, "centre_eV": -3.75, "lower_mark_eV": -5.2, "upper_mark_eV": -2.3}, "Al 3p": {"electrons_per_atom": 2.2, "centre_eV": -3.02, "lower_mark_eV": -5.6, "upper_mark_eV": -0.3}}, "states_at_the_fermi_level_per_eV_per_atom": 0.59, "mean_states_per_eV_per_atom_in_ranges_from_the_fermi_level": {"−1.5 to 0 eV": 0.46, "−0.3 to 0 eV": 0.56, "0 to 0.3 eV": 0.62, "0 to 1.5 eV": 0.48}, "shares_at_the_fermi_level_percent": {"Al 3p": 35, "Hf 5d": 19, "Y 4d": 15, "Pd 4d": 13, "the rest": 18}, "states_at_the_fermi_level_per_eV_per_atom_of_its_element": {"Y 4d": 0.7, "Hf 5d": 0.91, "Pd 4d": 0.15, "Al 3p": 0.82}}, "structure": {"cell": {"a": 4.301, "c": 8.879}, "sites": [["Y", "1a", 0, 0, 0], ["Hf", "1d", "1/3", "2/3", 0.5], ["Pd", "2g", 0, 0, 0.344], ["Pd", "2h", "1/3", "2/3", 0.1798], ["Al", "2i", "2/3", "1/3", 0.2626]], "relaxed_in": "r²SCAN", "starting_structure": "a calculated one from the Open Quantum Materials Database"}, "ground_state": {"method": "r²SCAN", "program": "our DFT code", "energy_above_hull_meV_per_atom": 11, "magnetic_order": "none"}, "notes_on_the_results": {"notes": ["Within 1.5 eV of the Fermi level the density of states, per eV and atom and averaged over about 0.1 eV, is highest (0.67) at +0.10 eV. It stays above half of that from −1.33 to +0.33 eV. Within 1.5 eV of the Fermi level it is lowest (0.26) at +0.45 eV."]}, "run_times": {"this_property": ["Our DFT code, r²SCAN single point with density of states (8 atoms, 400 k-points, 2,592-point k-mesh for the density of states): 78 s on 4 vCPUs (AMD EPYC)."]}}